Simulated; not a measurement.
{"formula": "LaAlWO6", "space_group": "P312", "property": "Seebeck coefficient against doping and temperature", "of": {"carriers": "electrons"}, "method": {"name": "Boltzmann equation at a constant relaxation time, on r²SCAN's bands with spin–orbit coupling", "program": "The DFT code and BoltzTraP2 26.3.1", "known_error": "In our only tests with gaps over 1 eV in r²SCAN, on three oxides and TiCoSb, whose gaps reach 2.2 eV, it fell short of all 14 measured coefficients, typically by a third."}, "notes": ["BoltzTraP2 interpolated the bands from 137 k-points that symmetry leaves distinct, and misses further points near the edges by about 2 meV.", "Each mass is that of one parabolic band with as many electrons and the same conductivity or Seebeck coefficient.", "The values without an axis are for grains of all orientations side by side.", "While one sign of carrier conducts, the coefficient depends on how the relaxation time changes with energy, and not on its length. The second set of values has scattering in proportion to the density of states, which in doped crystals missed measurements by more, nearly always falling short, and sometimes had the wrong sign.", "The highest power factor is sought among the dopings of 10¹⁷ to 10²¹ per cm³ that give the coefficient the carriers' own sign, and leave the Fermi level within 0.5 eV of the gap.", "Doping only moves the Fermi level in the static crystal's bands, which is crude at 10²¹ per cm³. Phonon drag and polarons are left out, and whether the crystal can be so doped or so heated isn't calculated.", "The remaining notes are on the crystal's structure and ground state.", "In a wide-gap oxide of Ti, V, Nb, Ta, Mo or W, the gap in r²SCAN is typically 0 to 15% below the measured edge of absorption, by our tests."], "structure": {"cell": {"a": 5.065, "c": 5.185}, "sites": [["La", "1a", 0, 0, 0], ["Al", "1d", "1/3", "2/3", 0.5], ["W", "1f", "2/3", "1/3", 0.5], ["O", "6l", 0.002, 0.3804, 0.7057]], "relaxed_in": "r²SCAN", "starting_structure": "a calculated one from the Alexandria database"}, "values": {"net_doping_per_cm3": [1e+18, 1e+19, 1e+20, 1e+21], "seebeck_coefficient_microvolt_per_K": {"300 K": [-541, -344, -162, -48], "600 K": [-638, -440, -248, -93], "900 K": [-698, -500, -305, -130]}, "seebeck_coefficient_with_scattering_by_density_of_states_microvolt_per_K": {"300 K": [-483, -287, -111, -3], "600 K": [-572, -374, -183, -24], "900 K": [-628, -430, -235, -57]}, "seebeck_coefficient_by_axis_microvolt_per_K": {"a": {"300 K": [-541, -344, -162, -50], "600 K": [-639, -441, -249, -94], "900 K": [-699, -501, -306, -130]}, "c": {"300 K": [-540, -343, -160, -42], "600 K": [-634, -436, -244, -88], "900 K": [-696, -498, -302, -130]}}, "conductivity_over_relaxation_time_1e18_per_ohm_m_s": {"300 K": [0.018, 0.18, 1.7, 12], "600 K": [0.015, 0.15, 1.4, 11], "900 K": [0.011, 0.11, 1.1, 8.3]}, "conductivity_over_relaxation_time_by_axis_1e18_per_ohm_m_s": {"a": {"300 K": [0.021, 0.21, 2.0, 15], "600 K": [0.018, 0.18, 1.7, 13], "900 K": [0.013, 0.13, 1.3, 9.9]}, "c": {"300 K": [0.012, 0.12, 1.1, 7.7], "600 K": [0.0098, 0.098, 0.94, 6.6], "900 K": [0.0073, 0.073, 0.7, 5.2]}}, "fermi_level_above_the_conduction_band_bottom_eV": {"300 K": [-0.1, -0.04, 0.04, 0.2], "600 K": [-0.26, -0.14, -0.01, 0.17], "900 K": [-0.45, -0.27, -0.09, 0.13]}, "conductivity_mass_in_electron_masses": {"300 K": [1.5, 1.6, 1.6, 2.3], "600 K": [1.9, 1.9, 1.9, 2.7], "900 K": [2.5, 2.5, 2.6, 3.4]}, "seebeck_mass_in_electron_masses": {"300 K": [1.4, 1.4, 1.5, 1.6], "600 K": [1.5, 1.5, 1.6, 1.6], "900 K": [1.6, 1.6, 1.6, 1.7]}, "highest_power_factor_over_relaxation_time_1e10_W_per_m_K2_s": {"300 K": 4.6, "600 K": 11, "900 K": 15}, "doping_at_that_power_factor_per_cm3": {"300 K": 1e+20, "600 K": 4e+20, "900 K": 5e+20}, "seebeck_coefficient_at_that_power_factor_microvolt_per_K": {"300 K": -139, "600 K": -154, "900 K": -172}, "gap_of_these_bands_eV": 3.47}, "ground_state": {"method": "r²SCAN", "program": "dft", "energy_above_hull_meV_per_atom": 41, "magnetic_order": "none"}, "notes_on_the_results": {"notes": ["The bands have a gap of 3.47 eV, against a gap of 3.54 eV without spin–orbit coupling. r²SCAN puts empty f bands too low and filled ones too high, so these results would be unreliable if the narrow f bands of La lay near a band edge, which this calculation doesn't tell.", "Within 0.3 eV of their bottom, the conduction bands have minima at Γ (one valley)."]}, "run_times": {"this_property": ["r²SCAN+SOC single point with band energies, 2 runs (9 atoms, 96 k-points): 12 s (bands at 55 k-points) and 17 s (bands at 114 k-points) on 16 vCPUs (AMD EPYC).", "BoltzTraP2, band interpolation and Boltzmann transport (9 atoms, 22 bands, 137 irreducible k-points): 13 s on 4 vCPUs (Intel Xeon).", "BoltzTraP2, band interpolation and search for valleys (9 atoms, 22 bands, 137 irreducible k-points): 2 s on 4 vCPUs (Intel Xeon).", "Together these used 8.7 vCPU-minutes."]}}